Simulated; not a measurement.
{"formula": "MnInGaF6", "space_group": "P312", "property": "dielectric response", "method": {"name": "r²SCAN+U (U = 1.7 eV on Mn) finite displacements for the vibrations and the Born charges, by forces and Berry phases, and HSE06 perturbation theory for the electronic permittivity, at 0 K, in its magnetic order", "program": "dft", "known_error": "In our tests of this method on magnetic insulators in which HSE06 gave a value, most of them with a U, the electronic permittivity was typically 5% from the measured one (12 crystals, whose mean errors reached 10%), and the static one typically 7% (15, many measured at room temperature, whose mean errors reached 21%)."}, "notes": ["Perturbation theory here doesn't take r²SCAN with spin, so the electronic permittivity is HSE06's, on the same structure.", "The indices and the reflectance, at normal incidence, hold well below the gap and above the vibrations, and the polarisability is by Clausius and Mossotti's relation. A single permittivity is a mean over directions, and the single index and the reflectance follow from the mean electronic permittivity. The principal indices are listed lowest first, and the birefringence is their spread.", "Tensors have x along a and y in the plane of a and b, and a Born tensor is that of the atom at its site's listed position, with a row for each direction of the field.", "The listed frequencies are harmonic, at Γ and transverse, with each degenerate set given once. Stability away from Γ wasn't calculated.", "The static permittivity is for a cell that keeps its shape, so it leaves out any part from a piezoelectric strain.", "The remaining notes are on the crystal's structure and ground state.", "In our tests on five chlorides and bromides, the gap in r²SCAN with a U was up to 1.5 eV too narrow. We have tested no fluoride, whose gap may be several eV too narrow.", "r²SCAN+U can choose the wrong magnetic order, or give one to a crystal that really has none."], "caution": "The crystal's structure or ground state is in some doubt; see the notes after the results.", "structure": {"cell": {"a": 5.434, "c": 5.819}, "sites": [["Mn", "1a", 0, 0, 0], ["In", "1d", "1/3", "2/3", 0.5], ["Ga", "1e", "2/3", "1/3", 0], ["F", "6l", 0.3639, 0.0594, 0.8158]], "relaxed_in": "r²SCAN+U (U = 1.7 eV on Mn)", "starting_structure": "a calculated one from the Alexandria database"}, "values": {"static_permittivity": 12.1, "electronic_permittivity": 2.43, "ionic_permittivity": 9.7, "refractive_index": 1.56, "principal_refractive_indices": [1.558, 1.559, 1.559], "birefringence": 0.001, "reflectance_below_the_gap": 0.048, "electronic_polarisability_Å3_per_formula_unit": 11.5, "static_permittivity_tensor": [[9.84, 0, 0], [0, 9.84, 0], [0, 0, 16.7]], "electronic_permittivity_tensor": [[2.43, 0, 0], [0, 2.43, 0], [0, 0, 2.43]], "born_charges_e": [{"site": "Mn", "mean": 2.33, "tensor": [[2.51, 0, 0], [0, 2.51, 0], [0, 0, 1.98]]}, {"site": "In", "mean": 1.74, "tensor": [[1.51, 0, 0], [0, 1.51, 0], [0, 0, 2.21]]}, {"site": "Ga", "mean": 3.1, "tensor": [[3.19, 0, 0], [0, 3.19, 0], [0, 0, 2.91]]}, {"site": "F", "mean": -1.2, "tensor": [[-1.17, -0.07, 0.2], [-0.1, -1.24, -0.48], [0.17, -0.46, -1.18]]}], "infrared_active_frequencies_cm-1": [53, 54, 93, 109, 153, 197, 245, 273, 333, 346, 352, 443, 469], "permittivity_that_each_adds": [3.23, 4.11, 0.1, 0.02, 0.09, 0.36, 0.33, 0.18, 0.0, 0.29, 0.66, 0.17, 0.15], "other_optical_frequencies_cm-1": [177, 404, 508], "highest_polar_longitudinal_frequency_cm-1": 514}, "ground_state": {"method": "r²SCAN+U", "program": "dft", "energy_above_hull_meV_per_atom": 32, "magnetic_order": "ferromagnetic", "kind_of_order_is_decided_in_this_method": false}, "notes_on_the_results": {"notes": ["Of the 9.70 that the ions add to the mean permittivity, 4.11 comes from the vibration at 54 cm⁻¹ (kinetic energy 62% In and 28% F) and 3.23 from that at 53 cm⁻¹ (67% In and 18% F). The polar vibrations' mean frequency, weighted by what each adds and taken over inverse squares, is 61 cm⁻¹.", "The lowest optical vibration's kinetic energy is 67% In and 18% F, and the highest one's 100% F.", "For comparison, the crystal was relaxed again and calculated wholly in PBEsol, with a U of 3.9 eV on Mn. Its volume there is 0.5% smaller. Its gap on the k-mesh is then 3.08 eV. That gives a mean electronic permittivity of 2.67 and a static one of 11.4, with the lowest vibration at 56 cm⁻¹. That relaxation, and any run in PBEsol with phonons or Berry phases, count in this record's times, but not in its values.", "The remaining notes are on the crystal's structure and ground state.", "The magnetic order is undecided, since the lowest states are too close to rank with confidence.", "The gap depends on the order: in r²SCAN+U and on the same k-points, another state, with opposed spins and no net moment, has a gap that is 0.21 eV wider."]}, "run_times": {"this_property": ["r²SCAN+U finite-difference Γ-point phonons with their ground state (9 atoms, 81 k-points, spin-polarised): 56 s on 16 vCPUs (AMD EPYC).", "r²SCAN+U single point with Berry-phase polarisation, 10 runs (9 atoms, 100 k-points, spin-polarised): 16 to 31 s each on 4 vCPUs (AMD EPYC), summing to 4.8 min.", "HSE06 single point (9 atoms, 3×3×3 k-mesh, spin-polarised): 16 s on 16 vCPUs (AMD EPYC).", "HSE06 DFPT permittivity and Born charges with their ground state (9 atoms, 3×3×3 k-mesh, further k-points of its own for the field's response, spin-polarised): 95 s on 16 vCPUs (AMD EPYC).", "PBEsol+U single point (9 atoms, 81 k-points, spin-polarised): 9 s on 4 vCPUs (AMD EPYC).", "PBEsol+U relaxation (9 atoms, 81 k-points, spin-polarised, 7 steps): 21 s on 4 vCPUs (AMD EPYC).", "PBEsol+U relaxation (9 atoms, 7×7×7 k-mesh, spin-polarised, 2 steps): 9 s on 16 vCPUs (AMD EPYC).", "PBEsol+U single point with band energies, 3 runs (9 atoms, 7×7×7 k-mesh, spin-polarised): from 21 s (bands at 22 k-points) to 29 s (bands at 69 k-points) on 4 vCPUs (AMD EPYC), summing to 73 s.", "PBEsol+U DFPT Γ-point phonons, permittivity and Born charges with their ground state (9 atoms, 81 k-points, further k-points of its own for the field's response, spin-polarised): 46 s on 16 vCPUs (Intel Xeon).", "Together these used 85 vCPU-minutes."]}}